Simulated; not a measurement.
{"material": "amorphous Si₅₆H₄₄ at 1.927 g/cm³", "family": "covalent amorphous films", "design": {"base": "Si", "second": "H", "second_percent": 44, "third": null, "third_percent": 0, "fourth": null, "fourth_percent": 0, "packing": 93}, "nominal_atomic_percent": {"H": 44.0, "Si": 56.0}, "method": "One cell of this glass, which learned potentials quenched from the melt and DFT then relaxed. One cell's values scatter about the glass's. Springs hindered gas molecules from forming while it was hot, and where there is Si they also hinder any O from bonding to C or H. The density is an input. So fast a quench leaves far more dangling bonds than a real film has, and the composition may really crystallise or unmix. VASP then calculated the cells in r²SCAN+rVV10 at one k-point, without spin. A cell counts as relaxed if no force is over 0.15 eV/Å. A learned potential proposes how the ions follow a strain or a field, and directions in which it slides are pinned. That can leave one cell's modulus a fifth too high. The moduli are Voigt's averages, an upper bound. Neighbours are counted within 0.4 Å of the sum of their covalent radii but not across four-membered rings, and their means are over the atoms other than hydrogen. The mean bond length averages each kind of bond's median, and leaves out bonds to hydrogen. The formation energy is from the elements' crystals and molecules, whose runs had their own cutoff and k-meshes, with no correction. The electrons' responses are plain r²SCAN's. The spectrum is of independent electrons on a finer mesh, with the empty bands raised by HSE06's shift. The index is at 633 nm, from ε∞ in a finite field, with that spectrum's dispersion. A defect's absorption can pull a cell's index below √ε∞.", "check_against_measurements": {"summary": "Against measurements on deposited films, at their measured densities, this method's mean error, and its root-mean-square error in a change, were: Young's modulus 15% high and 31% (9 cases, and 4 with no value); index 31% high and 76% (10 cases, and 7 with no value); dielectric constant κ 4% low and 23% (13 cases, and 1 with no value). Over amorphous materials of all sorts, they were 1% high and 2% for 50 bond lengths, and 1% high and 13% for 53 coordination numbers. The index did no better than predicting no change. No formation energy or thermal conductivity was compared.", "properties": {"Young's modulus": {"bar": "missed, with an error in a change of 31%, against a bar of 22% and 143% for predicting no change", "least_change_taken_as_resolved": "37%"}, "dielectric constant κ": {"bar": "missed, with an error in a change of 23%, against a bar of 15% and 40% for predicting no change", "least_change_taken_as_resolved": "27%"}, "mean bond length": {"bar": "missed, with an error in a change of 2.7% among films, against a bar of 2% and 22% for predicting no change", "least_change_taken_as_resolved": "4%"}, "mean coordination number": {"bar": "missed, with an error in a change of 13% (15% among films), against a bar of 10% and 69% for predicting no change", "least_change_taken_as_resolved": "17%"}}, "failed": {"refractive index": "an error in a change of 76%, against a bar of 3.5% and 18% for predicting no change"}}, "atoms_in_the_cell": {"H": 64, "Si": 81}, "density_g_per_cm3": 1.927, "youngs_modulus_gpa": 61.135, "mean_coordination": 3.988, "mean_bond_length_angstrom": 2.331, "formation_energy_ev_per_atom": 0.192, "pressure_gpa": 3.399, "bulk_modulus_gpa": 48.528, "shear_modulus_gpa": 23.695, "failures": [], "structure_from_the_learned_potential": {"cubic_cell_side_angstrom": 12.633, "positions_angstrom": {"H": [[7.158, 3.352, 0.405], [5.43, 3.683, 1.313], [8.312, 10.4, 9.014], [10.898, 0.292, 5.19], [6.666, 11.503, 8.32], [10.204, 2.433, 4.868], [4.367, 4.998, 6.02], [3.426, 12.241, 4.107], [3.007, 6.818, 5.664], [7.626, 0.686, 8.015], [7.553, 4.708, 1.994], [3.934, 2.429, 11.67], [5.345, 11.956, 11.685], [5.533, 1.27, 1.014], [9.301, 3.998, 3.511], [8.032, 2.904, 7.331], [4.025, 8.515, 12.372], [1.678, 1.183, 8.379], [5.622, 3.516, 4.571], [7.589, 7.843, 6.775], [7.166, 10.303, 3.401], [10.376, 1.443, 7.833], [3.984, 4.864, 9.315], [8.39, 6.762, 5.283], [3.255, 12.083, 0.224], [8.905, 10.018, 2.027], [4.731, 9.687, 1.795], [2.672, 0.962, 10.2], [2.584, 5.381, 2.564], [6.981, 0.487, 5.604], [10.401, 9.87, 3.583], [11.16, 1.523, 11.292], [7.593, 11.951, 10.633], [1.955, 11.542, 9.127], [4.656, 7.293, 1.533], [6.99, 0.724, 2.65], [2.136, 10.002, 11.981], [10.828, 10.587, 5.656], [10.116, 8.331, 5.623], [5.861, 4.077, 11.096], [4.802, 5.434, 3.031], [7.138, 9.84, 12.518], [8.995, 0.83, 6.126], [5.983, 1.824, 11.526], [4.197, 10.661, 5.138], [7.863, 2.72, 5.087], [3.197, 8.276, 3.037], [1.464, 11.834, 7.048], [12.257, 1.466, 9.327], [8.157, 5.306, 7.648], [3.981, 5.107, 0.885], [5.562, 11.873, 4.231], [0.642, 10.273, 10.497], [9.12, 11.258, 7.153], [9.441, 9.459, 12.155], [9.405, 12.39, 9.087], [1.34, 12.027, 11.367], [11.384, 12.083, 7.429], [5.76, 6.926, 5.599], [9.13, 4.204, 12.085], [6.728, 4.727, 6.172], [9.743, 5.175, 1.454], [7.174, 10.408, 5.795], [8.158, 11.678, 0.547]], "Si": [[5.556, 6.201, 8.713], [3.796, 9.298, 5.543], [12.136, 9.335, 10.396], [6.638, 8.088, 7.891], [2.551, 11.438, 3.216], [0.376, 7.129, 10.688], [12.162, 0.531, 4.456], [7.957, 9.032, 9.469], [9.149, 11.43, 1.642], [1.488, 9.179, 5.356], [1.749, 6.925, 12.557], [1.898, 4.633, 3.653], [12.353, 4.146, 2.825], [8.986, 8.008, 4.714], [0.489, 8.219, 7.23], [2.569, 2.212, 1.658], [9.756, 1.241, 11.704], [10.553, 10.916, 7.069], [12.493, 6.664, 5.694], [10.905, 7.609, 0.87], [11.53, 5.354, 11.007], [4.522, 11.212, 10.69], [5.443, 7.978, 4.595], [3.323, 9.515, 2.252], [1.05, 2.62, 12.525], [5.193, 11.409, 8.465], [10.357, 4.064, 9.475], [3.282, 3.574, 9.011], [11.306, 9.104, 8.292], [9.58, 5.616, 7.935], [11.218, 11.564, 0.54], [6.887, 2.989, 11.647], [2.831, 3.344, 11.254], [8.925, 1.698, 4.942], [12.173, 4.284, 0.317], [7.534, 6.19, 1.827], [4.602, 8.907, 11.062], [1.826, 9.161, 0.526], [10.341, 10.387, 11.416], [1.01, 1.918, 5.533], [2.358, 12.597, 1.291], [7.564, 6.638, 12.152], [6.888, 8.776, 11.507], [3.797, 7.737, 9.159], [0.165, 6.355, 1.581], [8.632, 2.763, 10.28], [12.204, 9.554, 1.057], [2.595, 2.507, 3.957], [4.368, 0.489, 7.105], [2.049, 0.565, 7.089], [5.578, 0.408, 5.131], [10.366, 4.998, 3.797], [7.214, 9.483, 4.634], [0.242, 0.563, 0.672], [12.537, 3.512, 6.846], [5.43, 6.725, 2.656], [4.868, 2.389, 1.728], [0.358, 7.694, 3.733], [3.55, 5.432, 12.143], [5.692, 5.71, 11.016], [7.41, 2.095, 8.409], [5.112, 2.534, 7.975], [8.448, 0.63, 2.909], [4.916, 2.321, 4.041], [9.566, 6.984, 2.736], [9.721, 1.809, 1.398], [9.062, 12.048, 10.482], [11.862, 1.724, 2.433], [9.765, 7.613, 9.214], [5.465, 4.605, 6.936], [1.702, 4.727, 7.746], [11.42, 2.304, 8.434], [1.987, 5.73, 5.674], [4.661, 9.289, 7.659], [9.853, 6.841, 11.487], [10.914, 5.056, 6.071], [1.636, 6.889, 8.772], [9.919, 3.931, 0.669], [11.841, 9.622, 3.285], [2.44, 12.142, 10.388], [0.589, 11.099, 4.332]]}}, "structure_relaxed_by_dft": {"cubic_cell_side_angstrom": 12.633, "positions_angstrom": {"H": [[7.024, 3.464, 0.354], [5.405, 3.65, 1.37], [8.243, 10.416, 9.105], [10.923, 0.35, 5.163], [6.655, 11.524, 8.322], [10.194, 2.472, 5.001], [4.383, 4.951, 5.925], [3.39, 12.252, 4.14], [3.107, 6.882, 5.872], [7.6, 0.67, 8.011], [7.611, 4.628, 2.019], [3.991, 2.33, 11.745], [5.354, 11.89, 11.731], [5.509, 1.247, 1.006], [9.349, 4.005, 3.59], [8.038, 2.913, 7.338], [3.954, 8.426, 12.369], [1.591, 1.175, 8.405], [5.675, 3.464, 4.541], [7.645, 8.056, 6.781], [7.112, 10.316, 3.37], [10.353, 1.453, 7.58], [4.074, 4.856, 9.369], [8.283, 6.765, 5.219], [3.265, 12.196, 0.201], [8.955, 10.038, 2.126], [4.73, 9.762, 1.722], [2.769, 0.881, 10.16], [2.66, 5.482, 2.657], [6.94, 0.466, 5.676], [10.455, 9.761, 3.659], [11.168, 1.52, 11.254], [7.538, 12.044, 10.609], [2.022, 11.454, 9.077], [4.712, 7.264, 1.587], [7.007, 0.774, 2.669], [2.121, 9.899, 12.016], [10.792, 10.609, 5.658], [10.074, 8.277, 5.635], [5.767, 4.048, 10.954], [4.863, 5.383, 3.092], [7.111, 9.758, 12.625], [8.947, 0.733, 6.078], [5.972, 1.833, 11.463], [4.231, 10.654, 5.143], [7.814, 2.677, 5.094], [3.312, 8.304, 3.082], [1.401, 11.865, 6.972], [12.056, 1.517, 9.306], [8.08, 5.522, 7.285], [4.11, 5.126, 0.88], [5.546, 11.828, 4.247], [0.575, 10.266, 10.557], [9.108, 11.288, 7.213], [9.397, 9.422, 12.211], [9.451, 12.396, 9.15], [1.336, 11.98, 11.31], [11.403, 12.102, 7.442], [5.815, 6.957, 5.674], [8.994, 4.258, 12.136], [6.747, 4.628, 6.084], [9.843, 5.123, 1.503], [7.184, 10.444, 5.78], [8.178, 11.68, 0.606]], "Si": [[5.583, 6.182, 8.619], [3.769, 9.306, 5.549], [12.067, 9.329, 10.453], [6.635, 8.137, 7.874], [2.557, 11.437, 3.212], [0.352, 7.133, 10.693], [12.179, 0.617, 4.419], [7.899, 9.035, 9.528], [9.174, 11.447, 1.709], [1.436, 9.24, 5.381], [1.731, 6.808, 12.566], [1.969, 4.779, 3.772], [12.446, 4.244, 2.958], [8.96, 7.994, 4.682], [0.531, 8.319, 7.332], [2.521, 2.241, 1.718], [9.77, 1.272, 11.706], [10.545, 10.946, 7.08], [12.599, 6.813, 5.73], [10.961, 7.475, 0.85], [11.478, 5.333, 10.633], [4.529, 11.146, 10.735], [5.455, 7.984, 4.651], [3.349, 9.516, 2.245], [1.053, 2.556, 12.49], [5.185, 11.412, 8.505], [10.151, 4.107, 9.238], [3.338, 3.571, 9.067], [11.278, 9.143, 8.325], [9.458, 5.735, 7.782], [11.233, 11.5, 0.593], [6.812, 3.049, 11.597], [2.904, 3.252, 11.305], [8.928, 1.701, 4.962], [12.117, 4.195, 12.456], [7.573, 6.115, 1.848], [4.603, 8.838, 11.1], [1.808, 9.06, 0.569], [10.275, 10.382, 11.48], [1.011, 2.004, 5.549], [2.355, 12.621, 1.299], [7.603, 6.555, 12.158], [6.873, 8.712, 11.587], [3.842, 7.719, 9.154], [0.064, 5.902, 1.286], [8.607, 2.787, 10.299], [12.194, 9.463, 1.09], [2.617, 2.616, 4.008], [4.316, 0.46, 7.123], [1.987, 0.598, 7.096], [5.552, 0.359, 5.158], [10.415, 5.017, 3.855], [7.21, 9.514, 4.616], [0.23, 0.533, 0.695], [12.558, 3.6, 6.88], [5.483, 6.685, 2.715], [4.83, 2.344, 1.747], [0.571, 7.681, 3.703], [3.582, 5.377, 12.149], [5.717, 5.727, 10.951], [7.411, 2.085, 8.41], [5.11, 2.516, 7.953], [8.473, 0.688, 2.907], [4.917, 2.28, 4.059], [9.601, 6.949, 2.726], [9.751, 1.871, 1.392], [9.024, 12.068, 10.535], [11.913, 1.857, 2.414], [9.709, 7.642, 9.179], [5.474, 4.558, 6.848], [1.741, 4.754, 7.84], [11.302, 2.327, 8.313], [2.054, 5.82, 5.815], [4.646, 9.318, 7.659], [9.873, 6.794, 11.426], [11.01, 5.203, 6.091], [1.669, 6.934, 8.832], [9.963, 3.963, 0.588], [11.894, 9.53, 3.332], [2.461, 12.073, 10.356], [0.556, 11.153, 4.284]]}}, "run_times": ["melt and quenches on learned NEPs in LAMMPS, and an anneal on PET-MAD-S 1.6, 6 runs (145 to 146 atoms): 6,234 to 6,518 s each on 4 vCPUs (AMD EPYC).", "r²SCAN+rVV10 relaxation in VASP, 6 runs (145 to 146 atoms): 265 to 3,183 s each on 16 vCPUs (AMD EPYC).", "r²SCAN response to a field in VASP, 3 runs (145 to 146 atoms): 569 to 1,589 s each on 16 vCPUs (AMD EPYC, Intel Xeon).", "r²SCAN+rVV10 force constants in VASP, 3 runs (145 to 146 atoms): 480 to 874 s each on 16 vCPUs (Intel Xeon).", "r²SCAN+rVV10 elastic constants in VASP, 6 runs (145 to 146 atoms): 553 to 945 s each on 16 vCPUs (AMD EPYC, Intel Xeon).", "HSE06 levels in VASP, 4 runs (145 to 146 atoms): 63 to 154 s each on 16 vCPUs (AMD EPYC, Intel Xeon).", "r²SCAN optical spectrum in VASP, 4 runs (145 to 146 atoms): 326 to 410 s each on 16 vCPUs (AMD EPYC).", "r²SCAN response to a field in VASP, with no result: 80 s on 16 vCPUs (AMD EPYC)."]}